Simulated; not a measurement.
{"formula": "BaLa2Ni", "space_group": "R3m", "property": "a calculation that gave no result", "of": {"calculation": "the spins' linear response", "settings": {"transition": "Curie", "functional": "r2SCAN"}}, "method": {"name": "the spins' linear response, for the crystal as relaxed in r²SCAN", "program": "dft"}, "caution": "The crystal's structure or ground state is in some doubt; see the notes after the results.", "structure": {"cell": {"a": 4.237, "c": 29.921}, "sites": [["Ba", "3a", 0, 0, 0], ["La", "3a", 0, 0, 0.2177], ["La", "3a", 0, 0, 0.4532], ["Ni", "3a", 0, 0, 0.8364]], "relaxed_in": "r²SCAN", "starting_structure": "a calculated one from the Alexandria database"}, "ground_state": {"method": "r²SCAN", "program": "dft", "energy_above_hull_meV_per_atom": 79, "magnetic_order": "ferromagnetic", "kind_of_order_is_decided_in_this_method": false}, "notes_on_the_results": {"notes": ["The calculation in r²SCAN gave no ordering temperature. In this calculation the order doesn't hold, since some of its spins turn over or die, so there are no values.", "The remaining notes are on the crystal's structure and ground state.", "The magnetic order is undecided, since a rougher run with opposed spins, which are slight within the atomic spheres, ended near or below parallel spins and wasn't followed up. DFT often gives a metal weak moments that the real one lacks, so this one's may not be real."]}, "run_times": {"this_calculation": ["r²SCAN single point (4 atoms, 100 k-points, spin-polarised, light settings): 29 s on 4 vCPUs (Intel Xeon)."]}}